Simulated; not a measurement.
{"formula": "C20H17N3O3", "space_group": "P1", "property": "band gap under pressure", "method": {"name": "r²SCAN+rVV10, from cells of slightly less and more volume with the shape and atoms relaxed, at 0 K", "program": "dft", "known_error": "In our tests of r²SCAN on nine mostly stiff crystals without moments, the gap's dE/d ln V was on average 1.0 eV from the measured one and its dE/dP 7 meV per GPa, though a soft crystal's error per GPa can be many times that."}, "notes": ["Its molecules, chains or layers are only weakly bound to one another, so the modulus, and any slope per GPa, is rough.", "The remaining notes are on the crystal's structure and ground state.", "In a crystal of molecules, the gap in r²SCAN+rVV10 was typically 35 to 45% narrower than by G₀W₀ in our tests."], "caution": "Some of these results are doubtful; see the notes after them.", "structure": {"cell": {"a": 5.413, "b": 8.821, "c": 9.292, "alpha": 68.12, "beta": 79.55, "gamma": 82}, "sites": [["C", "1a", 0, 0, 0], ["C", "1a", 0.0194, 0.1778, 0.5335], ["C", "1a", 0.1089, 0.2613, -0.0042], ["C", "1a", 0.1073, 0.6894, 0.535], ["C", "1a", 0.134, 0.6894, 0.3832], ["C", "1a", 0.2113, 0.9865, 0.8944], ["C", "1a", 0.271, 0.7725, 0.5732], ["C", "1a", 0.3204, 0.2471, 0.8903], ["C", "1a", 0.3204, 0.7738, 0.2697], ["C", "1a", 0.3717, 0.1115, 0.8418], ["C", "1a", 0.4539, 0.861, 0.4598], ["C", "1a", 0.4765, 0.864, 0.306], ["C", "1a", 0.6031, 0.2211, 0.2283], ["C", "1a", 0.6027, 0.3679, 0.4094], ["C", "1a", 0.6715, 0.952, 0.1864], ["C", "1a", 0.6967, 0.3965, 0.5255], ["C", "1a", 0.7159, 0.2441, 0.3545], ["C", "1a", 0.9066, 0.3013, 0.5879], ["C", "1a", 0.9241, 0.1487, 0.4175], ["C", "1a", 0.9527, 0.1332, 0.0512], ["H", "1a", -0.0397, 0.6248, 0.6237], ["H", "1a", 0.0113, 0.6212, 0.3541], ["H", "1a", 0.0684, 0.3652, 0.0342], ["H", "1a", 0.1821, 0.1032, 0.5818], ["H", "1a", 0.2522, 0.8813, 0.8584], ["H", "1a", 0.2565, 0.7675, 0.6925], ["H", "1a", 0.3457, 0.7711, 0.1524], ["H", "1a", 0.4503, 0.3424, 0.8463], ["H", "1a", 0.4108, 0.1845, 0.2711], ["H", "1a", 0.5417, 0.1034, 0.7622], ["H", "1a", 0.44, 0.4419, 0.3604], ["H", "1a", 0.5828, 0.9229, 0.4918], ["H", "1a", 0.5946, 0.3372, 0.129], ["H", "1a", 0.6062, 0.4929, 0.5675], ["H", "1a", 0.8032, 0.7799, 0.0721], ["H", "1a", 0.9811, 0.3228, 0.6787], ["H", "1a", 1.0123, 0.0505, 0.3773], ["O", "1a", 0.6516, 0.5446, 0.8684], ["O", "1a", 0.7453, 0.7941, 0.8118], ["O", "1a", 0.7751, 0.6121, 0.0448], ["N", "1a", 0.7231, 0.6513, 0.9056], ["N", "1a", 0.743, 0.1003, 0.1656], ["N", "1a", 0.8196, 0.8924, 0.0848]], "relaxed_in": "r²SCAN+rVV10", "starting_structure": "a measured one from the Crystallography Open Database"}, "values": {"gap_slope_with_pressure_meV_per_GPa": 78.0, "gap_slope_with_log_volume_eV": -0.93, "least_direct_gap_slope_with_log_volume_eV": -1.1, "hydrostatic_bulk_modulus_GPa": 12.0}, "ground_state": {"method": "r²SCAN+rVV10", "program": "dft", "energy_above_hull_meV_per_atom": 275, "band_gap_eV": 3.16, "magnetic_order": "none"}, "notes_on_the_results": {"notes": ["With 2% less and more volume (steps of 0.02 in ln V), and the shape and atoms relaxed, the pressure changes by +0.26 and −0.21 GPa, which is a bulk modulus of 12.0 GPa. Each 1% of volume changes a by 0.45%, b by 0.05% and c by 0.19%, and the angles too.", "The r²SCAN+rVV10 gap changes by +17 meV when squeezed and by −20 meV when stretched, so dE/d ln V is −0.93 eV and dE/dP is 78.0 meV per GPa.", "The least direct gap changes by +21 meV when squeezed and by −23 meV when stretched, so its dE/d ln V is −1.10 eV and its dE/dP is 92.0 meV per GPa.", "A slope of under 1 eV in the volume is within the method's error, so even its sign is unsure.", "The remaining notes are on the crystal's structure and ground state.", "Its volume ends 10% smaller than in the measured structure from which it began. The calculation leaves out thermal and zero-point expansion."]}, "run_times": {"this_property": ["r²SCAN+rVV10 relaxation in a fixed cell, 11 runs (43 atoms, 112 k-points): from 20 s (1 step) to 5.0 min (10 steps) on 16 vCPUs, summing to 25 min.", "r²SCAN+rVV10 single point with band energies, 3 runs (43 atoms, bands at 77 k-points): from 25 s to 30 s (both of those: 30 k-points) on 16 vCPUs (Intel Xeon), summing to 81 s.", "Together these used 6.9 vCPU-hours."]}}